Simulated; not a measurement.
{"formula": "HfV2O7", "space_group": "Pa-3", "property": "point defect", "of": {"defect": "interstitial V"}, "method": {"name": "r²SCAN supercell at one k-point, searched from several starting structures in PBEsol, corrected for its size, and set against HSE06's band edges", "program": "VASP 6.6.1, with our DFT code for the band edges and the permittivity, and pydefect 0.10.1 for the correction", "known_error": "This sort of defect wasn't checked systematically, but donors' levels deeper than 0.1 eV were 0.4 eV from measured ones on average, and anion vacancies' 0.6 eV; formation energies were 0.5 eV off for Schottky and Frenkel pairs, nearly all in halides, and a like calculation of neutral oxygen vacancies was 0.8 eV off."}, "notes": ["Only its likeliest places were calculated, so a lower one may have been missed. Only the nearest neighbours are listed, so longer bonds may be left out.", "The remaining notes are on the crystal's structure and ground state.", "In our tests on thirteen oxides of pentavalent V, the gap in r²SCAN was from 13% narrower than the measured one to 30% wider, and more often wider."], "caution": "Some of these results are doubtful; see the notes after them.", "structure": {"cell": {"a": 8.874}, "sites": [["Hf", "4a", 0, 0, 0], ["V", "8c", 0.3854, 0.3854, 0.3854], ["O", "4b", 0.5, 0.5, 0.5], ["O", "24d", 0.0634, 0.7039, 0.4078]], "relaxed_in": "r²SCAN", "starting_structure": "a calculated one from the Materials Project"}, "values": {"stable_charges": null, "transition_levels": null, "formation_energy_with_fermi_level_at_valence_band_top_eV": null, "formation_energy_with_fermi_level_in_mid_gap_eV": null}, "ground_state": {"method": "r²SCAN", "program": "our DFT code", "energy_above_hull_meV_per_atom": 0, "magnetic_order": "none"}, "notes_on_the_results": {"notes": ["Charges from +5 to −1 were calculated, in a supercell of 80 atoms whose images lie 12.6 Å apart. There, at one mean-value k-point, away from Γ, VASP relaxed 38 defect structures with PBEsol, and then, with r²SCAN, the best at each charge that the defect held. A relaxation stops, often at its first step in the second functional, once it is predicted to gain under 4 meV more in the first or 8 meV in the second, and that gain is counted. One that runs out of steps may have up to 50 meV left. The size correction (after Kumagai and Oba) uses a static permittivity of 14.4.", "The band edges are HSE06's, by our DFT code, 4.1 eV apart. Aligned by the mean electrostatic potential, HSE06's valence-band top lies 0.68 eV below r²SCAN's, and its conduction-band bottom 0.47 eV above r²SCAN's, whose gap is 3.00 eV with the supercell's settings. These values leave out spin–orbit coupling, which hardly changes the ground state's gap. Unless it is said below, a deep level stays put while those edges move, so its depth changes by that edge's shift.", "The defect's levels aren't settled, since at a charge of +5 a run didn't finish or didn't settle.", "The study goes on without counting those runs of the defect, so none of the numbers below is settled. As the Fermi level rises through the gap, the defect's charge goes from +5 to +4, then +3, then +2, then +1, then 0. (+5/+4) lies 0.29 eV above the valence-band top and 3.85 eV below the conduction-band bottom. (+4/+3) lies 1.76 eV above the valence-band top and 2.38 eV below the conduction-band bottom. (+3/+2) lies 2.47 eV above the valence-band top and 1.67 eV below the conduction-band bottom. (+2/+1) lies 3.05 eV above the valence-band top and 1.09 eV below the conduction-band bottom. (+1/0) lies 3.49 eV above the valence-band top and 0.66 eV below the conduction-band bottom. But one of the defect's orbitals is on the border between those that move with their band edge and those that don't, which leaves its donor level (between 0.19 and 0.66 eV below the conduction-band bottom) unsettled.", "At a charge of +3, with two unpaired electrons and 86% of the atoms' spin on one V, it has 5 O at 1.90 to 2.15 Å, and 2 O atoms have moved 0.6 to 0.7 Å towards it. At a charge of +2, with three unpaired electrons and 68% of the atoms' spin on one V, it has 5 O at 1.96 to 2.08 Å. At a charge of +4, with one unpaired electron and 83% of the atoms' spin on one V, it has 3 O at 1.65 to 2.00 Å, and one V atom has moved 1.3 Å away from it. At a charge of +1, with four unpaired electrons and 89% of the atoms' spin on three V, it has 5 O at 1.95 to 2.10 Å. At a charge of +5, it has 3 O at 1.65 to 1.91 Å, and one V atom has moved 1.2 Å away from it.", "Formation energy, not settled: 0.28 eV with the Fermi level in mid-gap (−8.00 eV at the valence-band top and 3.07 eV at the conduction-band bottom), under the conditions of growth that favour the defect most, with a chemical potential, counted from the element at 0 K, of −3.91 eV for V, in equilibrium with solid HfO₂ from the Materials Project and solid V₉O₁₇. Under the conditions that favour it least, it costs 2.22 eV more. Where the energy is below zero, the defect would form until it had moved the Fermi level.", "At a charge of +4 the defect can capture an electron from the conduction-band bottom, which frees 2.38 eV. Its luminescence isn't settled, since its levels aren't, so these numbers are only for information. The atoms then move, by 15.3 amu^½ Å in mass-weighted distance, and give 1.24 eV to phonons, so the emission peaks at 1.14 eV. Of that relaxation, 0.10 eV is the correction for the cell's size, mostly for the ions' polarisation beyond it. The motion and its forces are only those within the cell. By the forces that set off that motion, the phonons' mean energy is 40 meV, and so the Huang–Rhys factor is 31. That makes the band 0.52 eV wide at half its height in the cold, and 0.65 eV at 300 K. The two states' parabolas cross 0.26 eV up, which is the classical barrier to capture without light. Any error in HSE06's gap passes into these energies.", "At a charge of +5 at least one starting structure didn't settle, or rearranged the whole cell, and is left out. Where V has a partly filled d or f shell, its levels are less sure, since r²SCAN misplaces such a shell. The spin isn't settled, since with three unpaired electrons the charge of 0 lies only about 0.05 eV higher than with five. At a charge of +5 a state with two unpaired electrons lay lowest in PBEsol, but had some of its charge in a band. So the one that was kept, with no unpaired electrons, may be an excited state, and that charge more stable than it seems. That near the valence-band top, and at so high a charge, (+5/+4) may not lie in the gap at all, given the error of the correction for the cell's size. At a charge of +5 the correction for the cell's size is 2.5 eV. It takes the charge as a point, and hasn't been tested here at so high a charge, so what rests on that state is less sure than usual."]}, "run_times": {"this_property": ["Our DFT code, HSE06 single point with band energies (40 atoms, 3×3×3 k-mesh, bands at 1 k-point): 2.8 min on 32 vCPUs (AMD EPYC).", "Our DFT code, r²SCAN single point with band energies (40 atoms, 32 k-points, bands at 4 k-points): 17 s on 4 vCPUs (AMD EPYC 9R45).", "Our DFT code, r²SCAN DFPT Γ-point phonons, permittivity and Born charges with their ground state (40 atoms, 3×3×3 k-mesh, further k-points of its own for the field's response): 12 min on 4 vCPUs (Intel Xeon Platinum 8259CL).", "pydefect, finite-size charge corrections, 43 runs: 2 to 4 s each on 4 vCPUs, summing to 1.7 min.", "Its runs, timed or not, include those on the perfect crystal, and any on an element, but not those behind its hull of competing phases."]}}